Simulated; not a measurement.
{"fragment": "Ru(tmm)(CO)2", "formula": "RuC6H6O2", "abbreviations": {"tmm": "trimethylenemethane, C4H6"}, "face": "Ru(0001)", "about": "Part of a network of reactions for the thermal atomic layer deposition of Ru on itself. The slab was cut from the crystal at rev-vdW-DF2's lattice (a = 2.711, c = 4.276 Å), and is 6.4 Å thick, with its lowest 50% of atoms held. In rev-vdW-DF2's tests of this slab with Cl, CO and an adatom, a finer k-mesh than the energies' moved an energy of adsorption by up to 0.01 eV (0.5%), a wider cell (where the site was the same) by 0.01 eV (0.6%), and more held layers by 0.07 eV (3.3%), where the percentages are of those energies' mean size.", "method": "Plane-wave PAW DFT. rev-vdW-DF2 made the structures and vibrations, from starts that learned potentials proposed, and r²SCAN+rVV10, optB88-vdW and RPBE are single points on those structures. optB88-vdW is close kin to rev-vdW-DF2, so their agreement shows little, and RPBE has no dispersion, so it binds large fragments too weakly. A star marks what is adsorbed. Each fragment is alone in its cell on a clean face, where a film that grows is crowded and rough. Energies are electronic, with no zero-point energy unless they say so. The slab is Ru64, with its lowest 32 atoms held, in a cell of 1.02 nm² by 25 Å, with a dipole correction. Its k-mesh is 2×2 shifted for structures and 3×3 shifted for energies, which are extrapolated from a Gaussian smearing of 0.2 eV. Each energy had a search for lower electronic states. rev-vdW-DF2's also tested for a magnet, and the other methods have spin only where it found one. Free molecules and solids were relaxed in rev-vdW-DF2 too, in cells and meshes of their own, and each method has one cutoff for them and the slab. Atoms count as bonded within 1.22 times the sum of their covalent radii plus 0.1 Å, and hollows of different stacking aren't told apart. Wavenumbers are with the slab held still, so by the reduced mass the stretch of a bond to one of its atoms is too low, by up to about half where that atom is much the lighter.", "search": "The learned potential PET-MAD relaxed 64 starts, which were made by docking it at random sites. It then tried 32 changes to the lowest. Another learned potential relaxed 96 more starts. DFT relaxed 5 of the proposed structures.", "known_errors": ["Against 9 binding energies of H, O and small molecules on Ru, Rh and Ir, derived from measurements, the mean absolute error was 0.33 eV (29% of the mean size) in rev-vdW-DF2, 0.49 (43%) in r²SCAN+rVV10, 0.33 (29%) in optB88-vdW and 0.29 (25%) in RPBE. In rev-vdW-DF2, all of them were too strong. RPBE's error is mostly that of NH₃ and two alkanes, which it binds too weakly or not at all. In rev-vdW-DF2, 7 differences between them of over 0.2 eV (0.61 on average) were 25% off, and 100% had the right sign. So rev-vdW-DF2 missed our pass mark (0.2 eV and 25%, with differences under 50% off and 85% right in sign). Trends between faces are barely tested. No measured case had a halogen, a precursor or a large ligand, or was on Mo or a compound.", "In all 26 whole reactions that were checked against tabulated enthalpies (of metal halides, carbonyls and RuO₄), all four methods put the way from the gaseous precursor to the film too far uphill, by a mean 1.6 to 1.9 eV a molecule (47% to 57% of the mean size). Their spread doesn't show this error, and how it's shared among the steps is unknown.", "A random 75 early fragments were searched again, about three times as hard and from another seed. In rev-vdW-DF2 that found a state over 0.1 eV lower (3% of a mean formation energy) in 6 of them, by at most 0.8 eV. The larger ones among them had had about 50 to 65 starts on PET-MAD, where later ones have 112."], "formation_energy_eV": {"reaction": "Ru(solid) + 6 CH4(g) + 2 H2O(g) → Ru(tmm)(CO)2* + 11 H2(g)", "rev-vdW-DF2": 5.36, "r²SCAN+rVV10": 5.9, "optB88-vdW": 5.22, "RPBE": 7.69, "range": "2.47 eV, 41% of their mean size (0.68 eV without RPBE)", "signs": "agree"}, "in_rev-vdW-DF2": {"bonded": "Ru to 3 Ru; C to 2 Ru; H to 1 Ru; C to 1 Ru (×2)", "bonds_to_the_slab_Å": {"Ru1–Ru(s)": [2.4, 2.75, 2.77], "C6–Ru(s)": [2.24, 2.41], "H8–Ru(s)": [2.0], "C12–Ru(s)": [2.01], "C14–Ru(s)": [2.02]}, "own_bonds_Å": {"Ru1–C2": 2.17, "Ru1–C5": 2.18, "C2–C5": 1.43, "C5–C6": 1.5, "C6–H8": 1.15, "Ru1–C9": 2.19, "C5–C9": 1.43, "Ru1–C12": 2.07, "C12–O13": 1.19, "Ru1–C14": 2.09, "C14–O15": 1.18}, "bader_charge_e": -0.66, "bader_charges_e": {"Ru1": 0.5, "C2": -0.16, "C5": -0.05, "C6": -0.26, "C9": -0.15, "C12": 0.71, "O13": -1.1, "C14": 0.72, "O15": -1.1}, "work_function_eV": {"clean": 5.3, "with_it": 4.98}, "d_band_centre_of_the_bonded_atoms_when_clean_eV": -1.46, "largest_move_of_a_slab_atom_Å": 0.13, "wavenumbers_cm-1": "48 65 74 89 114 171 180 196 201 217 320 329 365 371 382 386 398 424 432 442 454 501 620 690 731 824 877 909 939 990 1025 1151 1277 1309 1344 1427 1436 1766 1785 2443 2910 2996 3005 3080 3087", "poses_and_their_eV_above_it_on_the_structures_mesh": [["Ru to 3 Ru; C to 2 Ru; H to 1 Ru; C to 1 Ru (×2)", 0.0], ["Ru to 3 Ru; C to 3 Ru; H to 1 Ru (×2); C to 1 Ru (×2)", 0.04], ["Ru to 4 Ru; C to 2 Ru; H to 1 Ru (×2); C to 1 Ru; C to 3 Ru (×2); O to 1 Ru", 0.05], ["Ru to 4 Ru; C to 2 Ru; C to 1 Ru; C to 3 Ru (×2); H to 1 Ru; O to 1 Ru", 0.05]], "structure_Å": "Ru1 0.00 0.00 2.09; C2 -1.12 1.39 3.33; H3 -1.13 0.87 4.29; H4 -2.09 1.78 3.00; C5 0.08 2.03 2.88; C6 0.06 3.22 1.97; H7 0.61 4.05 2.43; H8 -1.02 3.63 1.99; C9 1.28 1.35 3.24; H10 1.35 0.84 4.20; H11 2.23 1.70 2.82; C12 1.55 -1.38 2.10; O13 2.09 -1.88 3.02; C14 -1.61 -1.33 2.13; O15 -2.17 -1.80 3.06; Ru(s) -1.44 -1.32 0.12; Ru(s) 1.35 -1.32 0.10; Ru(s) -0.05 1.05 -0.07; Ru(s) -1.37 3.41 0.03; Ru(s) 1.25 3.37 0.08"}, "run_times": ["a search for a fragment's poses with the learned potential PET-MAD (79 atoms): 377 s on 16 vCPUs (AMD EPYC).", "relaxations with a learned potential, and not DFT (79 atoms): 20 s on one shared H100.", "rev-vdW-DF2 relaxation of a slab, 6 runs (64 to 79 atoms): 29 to 195 s each on 16 vCPUs (AMD EPYC).", "rev-vdW-DF2 single point on a slab, with a search for lower electronic states, 4 runs (64 to 79 atoms): 18 to 319 s each on 16 vCPUs (AMD EPYC).", "r²SCAN+rVV10 single point on a slab, with a search for lower electronic states, 2 runs (64 to 79 atoms): 115 to 134 s each on 16 vCPUs (AMD EPYC).", "optB88-vdW single point on a slab, with a search for lower electronic states, 2 runs (64 to 79 atoms): 35 to 53 s each on 16 vCPUs (AMD EPYC).", "RPBE single point on a slab, with a search for lower electronic states, 2 runs (64 to 79 atoms): 31 to 42 s each on 16 vCPUs (AMD EPYC).", "rev-vdW-DF2 force constants of an adsorbate by finite differences in the DFT code, 3 runs (79 atoms): 378 to 460 s each on 16 vCPUs (AMD EPYC)."]}